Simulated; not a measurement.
{"formula": "V3C", "space_group": "Cmcm", "property": "plasma frequency and Fermi velocity", "method": {"name": "r²SCAN", "program": "The DFT code and BoltzTraP2 26.3.1", "known_error": "In our tests on 28 metals, its plasma frequencies missed the measured ones by 13% in the median and were mostly too high, most of all in the magnets Fe and FeSn, at 1.7 and 2.6 times the measured."}, "notes": ["BoltzTraP2 interpolated the bands from 404 irreducible k-points. The sums over the Fermi surface are at 300 K, without spin–orbit coupling. The plasma frequency is Drude's, unscreened. All electrons are taken to have one mean free path λ, which isn't calculated. Correlations that make electrons heavier are left out."], "structure": {"cell": {"a": 2.979, "b": 8.471, "c": 6.797}, "sites": [["V", "4c", 0, 0.0465, 0.25], ["V", "8f", 0, 0.3498, 0.0568], ["C", "4c", 0, 0.7574, 0.25]], "relaxed_in": "r²SCAN", "starting_structure": "a calculated one from the Alexandria database"}, "values": {"plasma_frequency_eV": 3.96, "rms_fermi_velocity_1e5_m_per_s": 3.8, "resistivity_times_mean_free_path_1e-16_ohm_m2": 12.3, "lowest_plasma_frequency_eV": 3.84, "highest_plasma_frequency_eV": 4.12, "resistivity_times_mean_free_path_along_best_axis_1e-16_ohm_m2": 10.8, "resistivity_times_mean_free_path_along_worst_axis_1e-16_ohm_m2": 13.7}, "ground_state": {"method": "r²SCAN", "program": "dft", "energy_above_hull_meV_per_atom": 29, "magnetic_order": "none"}, "notes_on_the_results": {"notes": ["The plasma frequency is 4.12 eV along b, 3.92 along a and 3.84 along c, with a root mean square of 3.96.", "The resistivity times λ is 10.8 × 10⁻¹⁶ Ω m² along b, 12.7 along a and 13.7 along c, with a harmonic mean of 12.3."]}, "run_times": {"this_property": ["r²SCAN single point with band energies (8 atoms, 600 k-points, bands at 144 k-points): 21 s on 4 vCPUs (Intel Xeon).", "r²SCAN single point with band energies, 2 runs (8 atoms, 600 k-points): 7 s (bands at 320 k-points) and 9 s (bands at 404 k-points) on 16 vCPUs (AMD EPYC).", "BoltzTraP2, band interpolation and Boltzmann transport, 2 runs (8 atoms, 5 bands): 3 s (144 irreducible k-points) and 3 s (404 irreducible k-points) on 4 vCPUs (AMD EPYC).", "Together these used 6.1 vCPU-minutes."]}}